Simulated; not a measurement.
{"step": "SiIOCH(CH3)2* → SiOCH(CH3)2* + I*", "face": "Ti₅Si₃(0001)", "about": "Part of a network of reactions for the thermal atomic layer deposition of Ti5Si3 on itself. The slab was cut from the crystal at rev-vdW-DF2's lattice (a = 7.444, c = 5.105 Å), and is 7.7 Å thick, with its lowest 53% of atoms held and Si and Ti outermost. In rev-vdW-DF2 it had the lowest surface energy of 13 endings of 3 low-index faces that aren't polar, each in its smallest cell, at chemical potentials midway between those of the film's equilibria with its two neighbouring solids. It's a magnet in rev-vdW-DF2, with up to 0.3 μB on an atom, and the learned potentials that proposed its structures take no spin. In rev-vdW-DF2's tests of this slab with Cl, CO and an adatom, a finer k-mesh than the energies' moved an energy of adsorption by up to 0.005 eV (0.2%), and more held layers by 0.08 eV (3.8%), where the percentages are of those energies' mean size. The moments lie in the slab's held underside, and the calculated crystal has none. They vary by a few μB a cell with the method and the k-mesh, at little cost in energy. r²SCAN+rVV10 would make the clean slab a stronger magnet, and 10 meV an atom lower than without spin, but that state isn't used.", "method": "Plane-wave PAW DFT in our DFT code. rev-vdW-DF2 made the structures and vibrations, from starts that learned potentials proposed, and r²SCAN+rVV10, optB88-vdW and RPBE are single points on those structures. optB88-vdW is close kin to rev-vdW-DF2, so their agreement shows little, and RPBE has no dispersion, so it binds large fragments too weakly. A star marks what is adsorbed. Each fragment is alone in its cell on a clean face, where a film that grows is crowded and rough. Energies are electronic, with no zero-point energy unless they say so. The slab is Ti54Si36, with its lowest 48 atoms held, in a cell of 1.44 nm² by 25 Å, with a dipole correction. Its k-mesh is 2×2 shifted for structures and 3×3 shifted for energies, which are extrapolated from a Gaussian smearing of 0.2 eV. Each energy had a search for lower electronic states. rev-vdW-DF2's also tested for a magnet, and the other methods have spin only where it found one. Wavenumbers are with the slab held still, so by the reduced mass the stretch of a bond to one of its atoms is too low, by up to about half where that atom is much the lighter. Reactants and products are each at their lowest found, and apart, from runs that aren't among those timed here. Atoms count as bonded within 1.22 times the sum of their covalent radii plus 0.1 Å, and hollows of different stacking aren't told apart.", "search": "The learned potential PET-MAD began 18 scans and 40 guesses with the bonds half made, and refined the lowest, which it also tried at 24 other places. Another learned potential climbed from 32 copies of the lowest tops. DFT tried 1 of the lowest paths, and a lower one may exist. Moves between sites and conformers are taken to be faster than the step. One calculator jumped between all these structures, which is the likely cause of any warning on its trajectory's energy.", "known_errors": ["Against 15 barriers of small molecules on Ru, Rh, Ir and NiAl, derived from measurements (three are those of functionals that match molecular beams, one of them RPBE), the mean absolute error was 0.41 eV (46% of the mean size) in rev-vdW-DF2, 0.50 (55%) in r²SCAN+rVV10, 0.35 (39%) in optB88-vdW and 0.16 (18%) in RPBE. On average rev-vdW-DF2 put the 7 from the gas 0.56 eV (77%) too low, the 5 splittings on the surface 0.29 eV (31%) too low and the 3 recombinations 0.28 eV (22%) too high. In rev-vdW-DF2, 29 differences between them of over 0.2 eV (0.87 on average) were 58% off, and 86% had the right sign. So rev-vdW-DF2 missed our pass mark (0.2 eV and 25%, with differences under 50% off and 85% right in sign). RPBE met it. Trends between faces are barely tested. No measured case had a halogen, a precursor or a large ligand, or was on Mo or a silicide.", "A random 162 steps were searched again on PET-MAD alone, about three times as hard and from another seed. In rev-vdW-DF2 its top was over 0.1 eV lower (about 14% of a typical barrier) in 24, and that much higher in 11. Only 10 of the lower ones were converged saddles that lead to the products, and those were at most 0.5 eV lower.", "As a test of the program alone, VASP made r²SCAN+rVV10 single points on the same structures for 1099 steps of smaller fragments without spin. Its barriers differed from our DFT code's by a mean 0.004 eV (0.6% of their mean size), and by at most 0.03."], "outcome": "The top is a saddle that was converged on DFT's forces, with a negative curvature along its mode. DFT relaxations from its two sides gave the structures before and after it. Those could stop at 0.05 eV/Å, so either may be a shelf and no true minimum.", "top_above_the_reactants_eV": {"rev-vdW-DF2": 0.8, "r²SCAN+rVV10": 0.87, "optB88-vdW": 0.86, "RPBE": 0.71, "range": "0.16 eV, 20% of their mean size (0.07 eV without RPBE)"}, "reaction_energy_eV": {"rev-vdW-DF2": -0.82, "r²SCAN+rVV10": -0.84, "optB88-vdW": -0.76, "RPBE": -0.73, "range": "0.11 eV, 14% of their mean size (0.08 eV without RPBE)", "signs": "agree"}, "rates": {"about": "By transition-state theory, at kT/h over the highest in free energy of the top and the two sides, with no tunnelling, diffusion or count of equivalent paths. Where two fragments meet, a constant is per site, and is to be multiplied by both coverages. The adsorbate's atoms vibrate harmonically on a rigid slab, with imaginary modes and those under 50 cm⁻¹ raised to that, which understates the entropy of what is loosely bound.", "°C": [200, 300, 400], "forward": {"rev-vdW-DF2_zero_point_change_to_the_top_eV": -0.02, "rev-vdW-DF2_prefactor_over_the_top_at_300_°C_per_s": "3.8e+12", "log10_rate_constant_per_s": {"rev-vdW-DF2": [4.2, 5.7, 6.7], "r²SCAN+rVV10": [3.5, 5.1, 6.2], "optB88-vdW": [3.6, 5.2, 6.3], "RPBE": [5.2, 6.5, 7.5], "range": [1.7, 1.4, 1.3], "range_without_RPBE": [0.7, 0.6, 0.5]}}, "backward": {"rev-vdW-DF2_zero_point_change_to_the_top_eV": -0.01, "rev-vdW-DF2_prefactor_over_the_top_at_300_°C_per_s": "2.5e+12", "log10_rate_constant_per_s": {"rev-vdW-DF2": [-4.8, -1.8, 0.4], "r²SCAN+rVV10": [-5.7, -2.5, -0.3], "optB88-vdW": [-4.7, -1.7, 0.4], "RPBE": [-2.8, -0.1, 1.8], "range": [2.9, 2.4, 2.1], "range_without_RPBE": [1.0, 0.8, 0.7]}}}, "in_rev-vdW-DF2": {"apart": {"SiIOCH(CH3)2*": "O to 1 Ti; Si to 3 Ti; I to 1 Ti", "SiOCH(CH3)2*": "O to 1 Ti; Si to 1 Si and 3 Ti", "I*": "I to 3 Ti"}, "along_the_path": {"before": {"eV_against_the_top_on_the_structures_mesh": -0.01, "parting_Si12–I13_Å": 3.02, "bonded": "O to 1 Ti; Si to 2 Si and 3 Ti; I to 1 Ti"}, "top": {"eV_against_the_top_on_the_structures_mesh": 0.0, "parting_Si12–I13_Å": 3.35, "bonded": "O to 1 Ti; Si to 2 Si and 3 Ti; I to 1 Ti"}, "after": {"eV_against_the_top_on_the_structures_mesh": -1.05, "parting_Si12–I13_Å": 4.76, "bonded": "O to 1 Ti; Si to 2 Si and 2 Ti; I to 3 Ti"}}, "at_the_top": {"bonds_to_the_slab_Å": {"O11–Ti(s)": [2.09], "Si12–Si(s)": [2.46, 2.88], "Si12–Ti(s)": [2.56, 2.73, 2.89], "I13–Ti(s)": [2.7]}, "own_bonds_Å": {"C1–C5": 1.52, "C5–C7": 1.52, "C5–O11": 1.47, "O11–Si12": 1.79}, "bader_charge_e": -0.87, "bader_charges_e": {"C1": 0.02, "C5": 0.43, "C7": 0.02, "O11": -1.32, "Si12": 0.43, "I13": -0.5}, "work_function_eV": {"clean": 4.54, "with_it": 4.24}, "d_band_centre_of_the_bonded_atoms_when_clean_eV": 1.02, "moment_of_the_cell_μB": {"clean": 2.07, "with_it": 1.43}, "largest_move_of_a_slab_atom_Å": 0.35, "wavenumbers_cm-1": "18i 33 34 65 73 113 118 133 172 224 226 250 291 331 409 423 566 810 891 907 916 1080 1125 1159 1315 1322 1352 1366 1424 1426 1437 1448 2929 2936 2941 3003 3009 3018 3022", "structure_Å": "C1 0.00 0.00 3.72; H2 0.00 -0.28 4.78; H3 -0.13 -0.92 3.12; H4 -0.85 0.67 3.53; C5 1.30 0.69 3.37; H6 1.40 1.63 3.94; C7 2.53 -0.18 3.56; H8 2.47 -1.09 2.95; H9 3.45 0.36 3.28; H10 2.62 -0.47 4.62; O11 1.23 1.10 1.95; Si12 1.82 2.66 1.30; I13 -0.50 4.63 2.70; Ti(s) 0.91 0.19 0.10; Ti(s) 1.32 2.82 -1.21; Ti(s) 3.93 3.79 -0.03; Si(s) 1.69 5.13 -0.18; Si(s) 3.25 1.37 -0.23; Ti(s) -0.83 4.66 0.02"}}, "doubts": ["Some of these results are doubtful; see the notes after them."], "notes_on_the_results": {"doubts": ["SiIOCH(CH3)2* has no spin in r²SCAN+rVV10, which would make the slab a stronger magnet. Its energy includes rev-vdW-DF2's change with spin less the clean slab's, of -0.01 eV.", "SiIOCH(CH3)2* had the program's warning on its electronic state: unconfirmed state.", "SiOCH(CH3)2* has no spin in r²SCAN+rVV10, which would make the slab a stronger magnet. Its energy includes rev-vdW-DF2's change with spin less the clean slab's, of -0.01 eV.", "SiOCH(CH3)2* had the program's warning on its electronic state: unconfirmed state.", "I* has no spin in r²SCAN+rVV10, which would make the slab a stronger magnet. Its energy includes rev-vdW-DF2's change with spin less the clean slab's, of -0.03 eV.", "I* had the program's warning on its electronic state: unconfirmed state.", "The top has no spin in r²SCAN+rVV10, which would make the slab a stronger magnet. Its energy includes rev-vdW-DF2's change with spin less the clean slab's, of 0.00 eV.", "The top had the program's warning on its electronic state: unconfirmed state."]}, "run_times": ["a search for a fragment's poses with the learned potential PET-MAD (103 atoms): 898 s on 16 vCPUs (AMD EPYC).", "a search for a step's saddles with the learned potential PET-MAD (103 atoms): 1,783 s on 16 vCPUs (Intel Xeon).", "rev-vdW-DF2 search for a saddle and its ends in our DFT code, with the learned potential PET-MAD choosing the steps (103 atoms): 1,392 s on 16 vCPUs (AMD EPYC).", "rev-vdW-DF2 relaxation of a slab in our DFT code (90 atoms): 360 s on 16 vCPUs (AMD EPYC).", "rev-vdW-DF2 single point on a slab in our DFT code, with a search for lower electronic states, 4 runs (90 to 103 atoms): 38 to 9,352 s each on 16 vCPUs (AMD EPYC, Intel Xeon).", "r²SCAN+rVV10 single point on a slab in our DFT code, with a search for lower electronic states, 2 runs (90 to 103 atoms): 221 to 334 s each on 16 vCPUs (AMD EPYC, Intel Xeon).", "optB88-vdW single point on a slab in our DFT code, with a search for lower electronic states (90 atoms): 889 s on 16 vCPUs (AMD EPYC).", "RPBE single point on a slab in our DFT code, with a search for lower electronic states (90 atoms): 1,175 s on 16 vCPUs (AMD EPYC).", "searches for saddles and their ends with a learned potential, and not DFT (103 atoms): 48 s on one shared H100.", "rev-vdW-DF2 single point on a slab in our DFT code, with a search for lower electronic states (103 atoms): 1,696 s on 32 vCPUs (Intel Xeon).", "optB88-vdW single point on a slab in our DFT code, with a search for lower electronic states (103 atoms): 643 s on 32 vCPUs (AMD EPYC).", "RPBE single point on a slab in our DFT code, with a search for lower electronic states (103 atoms): 919 s on 32 vCPUs (Intel Xeon).", "rev-vdW-DF2 force constants of an adsorbate by finite differences in our DFT code, 3 runs (103 atoms): 1,234 to 2,040 s each on 16 vCPUs (AMD EPYC, Intel Xeon)."]}